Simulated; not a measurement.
{"formula": "Rb2Mo2O7", "space_group": "Ama2", "property": "elastic stiffness", "method": {"name": "r²SCAN, from the stresses under strains of about 1% with the atoms relaxed, at 0 K", "program": "dft", "known_error": "In our tests of r²SCAN on semiconductors and insulators without moments, the bulk modulus was typically 6% from the measured one (167 crystals), and the shear modulus 4%, mostly too high (57)."}, "notes": ["The constants are the independent ones, in Voigt's notation, with x along a and y in the plane of a and b.", "The first three moduli are a polycrystal's, as Hill's means of Reuss's and Voigt's bounds, and they give the sound speeds and the Debye temperature. The hydrostatic bulk modulus is a single crystal's, in the limit of zero pressure. The minimum conductivity is Cahill's estimate of what vibrations alone would carry in the same solid fully disordered, at high temperature, and isn't the crystal's.", "An elastically stable crystal can still have unstable vibrations.", "The remaining notes are on the crystal's structure and ground state.", "A real form can lie above another if it is made at high pressure or temperature. DFT can also misrank two forms, as r²SCAN puts rutile above anatase, and hcp Co above bcc.", "In a wide-gap oxide of Ti, V, Nb, Ta, Mo or W, the gap in r²SCAN is typically 0 to 15% below the measured edge of absorption, by our tests."], "caution": "The crystal's structure or ground state is in some doubt; see the notes after the results.", "structure": {"cell": {"a": 11.918, "b": 12.881, "c": 10.267}, "sites": [["Rb", "4a", 0, 0, 0], ["Rb", "4b", 0.25, 0.0166, 0.2406], ["Rb", "4b", 0.25, 0.2486, 0.479], ["Rb", "4b", 0.25, 0.2876, 0.9991], ["Mo", "4a", 0, 0, 0.5652], ["Mo", "4b", 0.25, 0.0327, 0.7898], ["Mo", "8c", 0.0136, 0.2473, 0.7323], ["O", "4b", 0.25, 0.024, 0.9608], ["O", "4b", 0.25, 0.1621, 0.7414], ["O", "8c", 0.0317, 0.1421, 0.6085], ["O", "8c", 0.0383, 0.2053, 0.891], ["O", "8c", 0.1014, 0.3498, 0.6878], ["O", "8c", 0.1113, 0.4814, 0.9619], ["O", "8c", 0.1237, 0.2068, 0.2261], ["O", "8c", 0.1238, 0.4719, 0.2329]], "relaxed_in": "r²SCAN", "starting_structure": "a measured one from the Crystallography Open Database"}, "values": {"bulk_modulus_GPa": 28.0, "shear_modulus_GPa": 13.7, "young_modulus_GPa": 35.3, "poisson_ratio": 0.29, "elastically_stable": true, "elastic_constants_GPa": {"C11": 52.1, "C12": 17.0, "C13": 19.6, "C22": 48.8, "C23": 19.1, "C33": 40.5, "C44": 11.8, "C55": 14.7, "C66": 14.0}, "density_g_per_cm3": 4.0, "hydrostatic_bulk_modulus_GPa": 27.9, "bulk_modulus_bounds_GPa": [27.9, 28.1], "shear_modulus_bounds_GPa": [13.5, 13.8], "universal_anisotropy_index": 0.1, "bulk_over_shear_modulus": 2.05, "young_moduli_along_x_y_z_GPa": [41.1, 38.4, 29.4], "linear_compressibilities_along_x_y_z_per_TPa": [10.0, 11.3, 14.5], "longitudinal_sound_speed_km_per_s": 3.4, "transverse_sound_speed_km_per_s": 1.85, "mean_sound_speed_km_per_s": 2.06, "debye_temperature_K": 235, "minimum_lattice_thermal_conductivity_W_per_m_K": 0.58}, "ground_state": {"method": "r²SCAN", "program": "dft", "energy_above_hull_meV_per_atom": 6, "magnetic_order": "none"}, "notes_on_the_results": {"notes": ["The remaining notes are on the crystal's structure and ground state.", "The crystal lies 6 meV per atom above another structure of this formula, one built by analogy with a form of K₂Mo₂O₇, in space group P-1."]}, "run_times": {"this_property": ["r²SCAN relaxation in a fixed cell for the elastic constants, 7 runs (44 atoms, 32 k-points): from 44 s (4 steps) to 1.7 min (7 steps) on 16 vCPUs (Intel Xeon), summing to 10 min."]}}